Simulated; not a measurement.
{"material": "amorphous La₀.₉Ga₀.₁O₁.₅ on GaN", "family": "amorphous insulators on GaN and silicon carbide", "design": {"channel": "GaN", "host": "La", "guest": "Ga", "share": 0.1, "nitrogen": 0}, "what": "one periodic stack of amorphous La₀.₉Ga₀.₁O₁.₅ and GaN(0001), with two interfaces", "formula": "Ga124La36H18N120O69", "method": "Quenched from the melt with the learned potential PET-MAD, and partly relaxed in r²SCAN with the channel's inner planes held. The barriers use this stack's line-up, HSE06 edges for the channel, and dielectric-dependent PBE0 edges for the vibrating glass. The channel is two mirrored halves, whose backs are capped with hydrogen and face each other across a gap.", "check_against_measurements": {"summary": "Barriers for holes were compared with 18 photoemission values from three groups, mostly of simple oxides on GaN. A change of insulator within one group's values was 0.63 eV off, against 1.03 eV for predicting no change, but among the metal oxides alone it was hardly better than predicting no change. Barriers for electrons failed the same check (1.6 eV off, no better than no change), and oxynitrides, the interface's own dipole and the other properties are unchecked.", "properties": {"barrier for holes": {"bar": "missed, with an error in a change of 0.63 eV, where 0.5 was allowed and predicting no change gives 1.03", "least_change_taken_as_resolved": "0.65 eV"}}, "failed": {"barrier for electrons": "an error in a change of 1.63 eV, against a bar of 0.50 and 1.60 for predicting no change"}}, "known_limit": "Against 12 measured cases on GaN and SiC, ten of this method's conduction edges were within about 0.8 eV, as often high as low. MgO's was about 3 eV too low, and that of an oxide of Al and Ti 1.5 eV too high. So a change in the barrier for electrons between insulators was no better than predicting none.", "caveats": ["By our own rule, a cell is partly crystallised if its cations' strongest Bragg peak is over half a perfect crystal's. Glassy ones have 0.15 to 0.4 of it, and some lie between.", "The hybrid's gaps of these glasses can miss those of real films by about 2 eV either way. Silica's is 9.9 eV against a measured 8.9 (Afanas'ev and Stesmans, 2000), and MgO's barriers on GaN are 2.3 eV for holes and 0.1 for electrons, against a measured 1.2 and 2.8 (Supardan and colleagues, 2019)."], "against_photoemission": "This very pair wasn't compared. In the check's La₂O₃ on GaN, the barrier for holes is 0.97 eV below one group's measured value. This design may miss by another amount.", "quench_ps": 13.8, "partly_crystallised": false, "strongest_bragg_peak_of_the_cations": 0.412, "barriers_ev": {"electrons": 1.926, "holes": 0.13}, "r2scan_gap_at_one_k_point_ev": 1.656, "largest_force_left_ev_angstrom": 0.273, "structure_from_learned_potential": {"lattice_angstrom": [[9.567, 5.524, 0.0], [-9.567, 5.524, 0.0], [0.0, 0.0, 48.34]], "sites_fractional": [["Ga", 0.9974, 0.4924, 0.5823], ["Ga", 0.1699, 0.8454, 0.5828], ["Ga", 0.9994, 0.999, 0.5702], ["Ga", 0.1652, 0.3306, 0.5801], ["Ga", 0.335, 0.6704, 0.5818], ["Ga", 0.3345, 0.164, 0.5717], ["Ga", 0.5049, 0.5012, 0.5814], ["Ga", 0.6718, 0.8273, 0.5806], ["Ga", 0.5026, 0.0007, 0.5826], ["Ga", 0.6708, 0.3325, 0.5733], ["Ga", 0.8381, 0.6691, 0.5833], ["Ga", 0.8375, 0.1619, 0.5838], ["N", 0.1636, 0.6702, 0.5696], ["N", 0.3381, 0.9993, 0.5663], ["N", 0.1693, 0.1658, 0.5649], ["N", 0.3357, 0.5003, 0.5681], ["N", 0.5054, 0.8355, 0.5683], ["N", 0.5018, 0.3321, 0.5666], ["N", 0.6713, 0.6617, 0.5669], ["N", 0.8325, 0.9988, 0.5659], ["N", 0.671, 0.165, 0.5681], ["N", 0.8354, 0.5018, 0.5676], ["N", 0.0017, 0.8326, 0.5665], ["N", 0.9978, 0.3284, 0.5673], ["Ga", 0.1664, 0.6667, 0.5281], ["Ga", 0.3338, 0.9967, 0.5257], ["Ga", 0.1671, 0.1688, 0.524], ["Ga", 0.334, 0.5011, 0.5274], ["Ga", 0.5003, 0.8328, 0.5275], ["Ga", 0.5012, 0.3359, 0.5249], ["Ga", 0.6678, 0.6664, 0.5269], ["Ga", 0.83, 1.0, 0.5255], ["Ga", 0.6673, 0.164, 0.5266], ["Ga", 0.8363, 0.5028, 0.5264], ["Ga", 0.0001, 0.83, 0.5258], ["Ga", 0.9988, 0.3326, 0.5272], ["N", 0.0, 0.5, 0.5135], ["N", 0.1667, 0.8333, 0.5135], ["N", 0.0, 0.0, 0.5135], ["N", 0.1667, 0.3333, 0.5135], ["N", 0.3333, 0.6667, 0.5135], ["N", 0.3333, 0.1667, 0.5135], ["N", 0.5, 0.5, 0.5135], ["N", 0.6667, 0.8333, 0.5135], ["N", 0.5, 0.0, 0.5135], ["N", 0.6667, 0.3333, 0.5135], ["N", 0.8333, 0.6667, 0.5135], ["N", 0.8333, 0.1667, 0.5135], ["Ga", 0.0, 0.5, 0.473], ["Ga", 0.1667, 0.8333, 0.473], ["Ga", 0.0, 0.0, 0.473], ["Ga", 0.1667, 0.3333, 0.473], ["Ga", 0.3333, 0.6667, 0.473], ["Ga", 0.3333, 0.1667, 0.473], ["Ga", 0.5, 0.5, 0.473], ["Ga", 0.6667, 0.8333, 0.473], ["Ga", 0.5, 0.0, 0.473], ["Ga", 0.6667, 0.3333, 0.473], ["Ga", 0.8333, 0.6667, 0.473], ["Ga", 0.8333, 0.1667, 0.473], ["N", 0.1667, 0.6667, 0.4597], ["N", 0.3333, 1.0, 0.4597], ["N", 0.1667, 0.1667, 0.4597], ["N", 0.3333, 0.5, 0.4597], ["N", 0.5, 0.8333, 0.4597], ["N", 0.5, 0.3333, 0.4597], ["N", 0.6667, 0.6667, 0.4597], ["N", 0.8333, 1.0, 0.4597], ["N", 0.6667, 0.1667, 0.4597], ["N", 0.8333, 0.5, 0.4597], ["N", 0.0, 0.8333, 0.4597], ["N", 1.0, 0.3333, 0.4597], ["Ga", 0.1667, 0.6667, 0.4192], ["Ga", 0.3333, 1.0, 0.4192], ["Ga", 0.1667, 0.1667, 0.4192], ["Ga", 0.3333, 0.5, 0.4192], ["Ga", 0.5, 0.8333, 0.4192], ["Ga", 0.5, 0.3333, 0.4192], ["Ga", 0.6667, 0.6667, 0.4192], ["Ga", 0.8333, 1.0, 0.4192], ["Ga", 0.6667, 0.1667, 0.4192], ["Ga", 0.8333, 0.5, 0.4192], ["Ga", 0.0, 0.8333, 0.4192], ["Ga", 1.0, 0.3333, 0.4192], ["N", 0.0, 0.5, 0.406], ["N", 0.1667, 0.8333, 0.406], ["N", 0.0, 0.0, 0.406], ["N", 0.1667, 0.3333, 0.406], ["N", 0.3333, 0.6667, 0.406], ["N", 0.3333, 0.1667, 0.406], ["N", 0.5, 0.5, 0.406], ["N", 0.6667, 0.8333, 0.406], ["N", 0.5, 0.0, 0.406], ["N", 0.6667, 0.3333, 0.406], ["N", 0.8333, 0.6667, 0.406], ["N", 0.8333, 0.1667, 0.406], ["Ga", 0.0, 0.5, 0.3655], ["Ga", 0.1667, 0.8333, 0.3655], ["Ga", 0.0, 0.0, 0.3655], ["Ga", 0.1667, 0.3333, 0.3655], ["Ga", 0.3333, 0.6667, 0.3655], ["Ga", 0.3333, 0.1667, 0.3655], ["Ga", 0.5, 0.5, 0.3655], ["Ga", 0.6667, 0.8333, 0.3655], ["Ga", 0.5, 0.0, 0.3655], ["Ga", 0.6667, 0.3333, 0.3655], ["Ga", 0.8333, 0.6667, 0.3655], ["Ga", 0.8333, 0.1667, 0.3655], ["N", 0.1667, 0.6667, 0.3523], ["N", 0.3333, 1.0, 0.3523], ["N", 0.1667, 0.1667, 0.3523], ["N", 0.3333, 0.5, 0.3523], ["N", 0.5, 0.8333, 0.3523], ["N", 0.5, 0.3333, 0.3523], ["N", 0.6667, 0.6667, 0.3523], ["N", 0.8333, 1.0, 0.3523], ["N", 0.6667, 0.1667, 0.3523], ["N", 0.8333, 0.5, 0.3523], ["N", 0.0, 0.8333, 0.3523], ["N", 1.0, 0.3333, 0.3523], ["H", 0.3333, 1.0, 0.3312], ["H", 0.1667, 0.1667, 0.3312], ["H", 0.3333, 0.5, 0.3312], ["H", 0.5, 0.8333, 0.3312], ["H", 0.6667, 0.6667, 0.3312], ["H", 0.6667, 0.1667, 0.3312], ["H", 0.8333, 0.5, 0.3312], ["H", 0.0, 0.8333, 0.3312], ["H", 1.0, 0.3333, 0.3312], ["Ga", 0.0076, 0.5042, 0.0029], ["Ga", 0.1751, 0.8318, 0.9969], ["Ga", 0.0009, 0.002, 0.0084], ["Ga", 0.1612, 0.3303, 0.9996], ["Ga", 0.3408, 0.6624, 0.998], ["Ga", 0.3338, 0.1649, 0.9996], ["Ga", 0.5046, 0.4978, 0.0004], ["Ga", 0.6771, 0.829, 0.9981], ["Ga", 0.5049, 0.9958, 0.9984], ["Ga", 0.6692, 0.3346, 0.9992], ["Ga", 0.8345, 0.6657, 0.0083], ["Ga", 0.8364, 0.171, 0.9964], ["N", 0.177, 0.6708, 0.0132], ["N", 0.3367, 0.9982, 0.0121], ["N", 0.1692, 0.1666, 0.0142], ["N", 0.3344, 0.4941, 0.0128], ["N", 0.5085, 0.83, 0.0117], ["N", 0.5021, 0.3297, 0.0131], ["N", 0.6683, 0.6647, 0.015], ["N", 0.8343, 0.0042, 0.0126], ["N", 0.6695, 0.1672, 0.0119], ["N", 0.8346, 0.4991, 0.0144], ["N", 0.0049, 0.8338, 0.0126], ["N", 0.9975, 0.3317, 0.0139], ["Ga", 0.1695, 0.6682, 0.0535], ["Ga", 0.3345, 0.9999, 0.0528], ["Ga", 0.1699, 0.1697, 0.0548], ["Ga", 0.3332, 0.4998, 0.0532], ["Ga", 0.5003, 0.8326, 0.0527], ["Ga", 0.5006, 0.3328, 0.0535], ["Ga", 0.6644, 0.6665, 0.0551], ["Ga", 0.8304, 0.0011, 0.0541], ["Ga", 0.667, 0.1664, 0.0527], ["Ga", 0.8327, 0.497, 0.0551], ["Ga", 0.003, 0.8335, 0.0553], ["Ga", 0.9992, 0.3318, 0.0538], ["N", 0.0, 0.5, 0.067], ["N", 0.1667, 0.8333, 0.067], ["N", 0.0, 0.0, 0.067], ["N", 0.1667, 0.3333, 0.067], ["N", 0.3333, 0.6667, 0.067], ["N", 0.3333, 0.1667, 0.067], ["N", 0.5, 0.5, 0.067], ["N", 0.6667, 0.8333, 0.067], ["N", 0.5, 0.0, 0.067], ["N", 0.6667, 0.3333, 0.067], ["N", 0.8333, 0.6667, 0.067], ["N", 0.8333, 0.1667, 0.067], ["Ga", 0.0, 0.5, 0.1075], ["Ga", 0.1667, 0.8333, 0.1075], ["Ga", 0.0, 0.0, 0.1075], ["Ga", 0.1667, 0.3333, 0.1075], ["Ga", 0.3333, 0.6667, 0.1075], ["Ga", 0.3333, 0.1667, 0.1075], ["Ga", 0.5, 0.5, 0.1075], ["Ga", 0.6667, 0.8333, 0.1075], ["Ga", 0.5, 0.0, 0.1075], ["Ga", 0.6667, 0.3333, 0.1075], ["Ga", 0.8333, 0.6667, 0.1075], ["Ga", 0.8333, 0.1667, 0.1075], ["N", 0.1667, 0.6667, 0.1207], ["N", 0.3333, 1.0, 0.1207], ["N", 0.1667, 0.1667, 0.1207], ["N", 0.3333, 0.5, 0.1207], ["N", 0.5, 0.8333, 0.1207], ["N", 0.5, 0.3333, 0.1207], ["N", 0.6667, 0.6667, 0.1207], ["N", 0.8333, 1.0, 0.1207], ["N", 0.6667, 0.1667, 0.1207], ["N", 0.8333, 0.5, 0.1207], ["N", 0.0, 0.8333, 0.1207], ["N", 1.0, 0.3333, 0.1207], ["Ga", 0.1667, 0.6667, 0.1612], ["Ga", 0.3333, 1.0, 0.1612], ["Ga", 0.1667, 0.1667, 0.1612], ["Ga", 0.3333, 0.5, 0.1612], ["Ga", 0.5, 0.8333, 0.1612], ["Ga", 0.5, 0.3333, 0.1612], ["Ga", 0.6667, 0.6667, 0.1612], ["Ga", 0.8333, 1.0, 0.1612], ["Ga", 0.6667, 0.1667, 0.1612], ["Ga", 0.8333, 0.5, 0.1612], ["Ga", 0.0, 0.8333, 0.1612], ["Ga", 1.0, 0.3333, 0.1612], ["N", 0.0, 0.5, 0.1744], ["N", 0.1667, 0.8333, 0.1744], ["N", 0.0, 0.0, 0.1744], ["N", 0.1667, 0.3333, 0.1744], ["N", 0.3333, 0.6667, 0.1744], ["N", 0.3333, 0.1667, 0.1744], ["N", 0.5, 0.5, 0.1744], ["N", 0.6667, 0.8333, 0.1744], ["N", 0.5, 0.0, 0.1744], ["N", 0.6667, 0.3333, 0.1744], ["N", 0.8333, 0.6667, 0.1744], ["N", 0.8333, 0.1667, 0.1744], ["Ga", 0.0, 0.5, 0.2149], ["Ga", 0.1667, 0.8333, 0.2149], ["Ga", 0.0, 0.0, 0.2149], ["Ga", 0.1667, 0.3333, 0.2149], ["Ga", 0.3333, 0.6667, 0.2149], ["Ga", 0.3333, 0.1667, 0.2149], ["Ga", 0.5, 0.5, 0.2149], ["Ga", 0.6667, 0.8333, 0.2149], ["Ga", 0.5, 0.0, 0.2149], ["Ga", 0.6667, 0.3333, 0.2149], ["Ga", 0.8333, 0.6667, 0.2149], ["Ga", 0.8333, 0.1667, 0.2149], ["N", 0.1667, 0.6667, 0.2281], ["N", 0.3333, 1.0, 0.2281], ["N", 0.1667, 0.1667, 0.2281], ["N", 0.3333, 0.5, 0.2281], ["N", 0.5, 0.8333, 0.2281], ["N", 0.5, 0.3333, 0.2281], ["N", 0.6667, 0.6667, 0.2281], ["N", 0.8333, 1.0, 0.2281], ["N", 0.6667, 0.1667, 0.2281], ["N", 0.8333, 0.5, 0.2281], ["N", 0.0, 0.8333, 0.2281], ["N", 1.0, 0.3333, 0.2281], ["H", 0.3333, 1.0, 0.2493], ["H", 0.1667, 0.1667, 0.2493], ["H", 0.3333, 0.5, 0.2493], ["H", 0.5, 0.8333, 0.2493], ["H", 0.6667, 0.6667, 0.2493], ["H", 0.6667, 0.1667, 0.2493], ["H", 0.8333, 0.5, 0.2493], ["H", 0.0, 0.8333, 0.2493], ["H", 1.0, 0.3333, 0.2493], ["La", 0.5894, 0.0595, 0.7142], ["La", 0.1599, 0.5036, 0.764], ["O", 0.9324, 0.2955, 0.8588], ["O", 0.2766, 0.0249, 0.9075], ["O", 0.5012, 0.2945, 0.8479], ["O", 0.8799, 0.6879, 0.6201], ["La", 0.7083, 0.2682, 0.7801], ["O", 0.1875, 0.6828, 0.8613], ["O", 0.6903, 0.5589, 0.7032], ["O", 0.5998, 0.6635, 0.8452], ["Ga", 0.9193, 0.1908, 0.7382], ["O", 0.5172, 0.4804, 0.6184], ["O", 0.3302, 0.6711, 0.6194], ["La", 0.2818, 0.7814, 0.8128], ["O", 0.514, 0.9911, 0.9605], ["La", 0.0949, 0.9768, 0.9361], ["O", 0.4913, 0.0293, 0.7834], ["O", 0.0514, 0.173, 0.6652], ["O", 0.9452, 0.7551, 0.7381], ["La", 0.1549, 0.8477, 0.7139], ["La", 0.998, 0.9723, 0.7655], ["O", 0.2819, 0.3808, 0.8422], ["La", 0.6055, 0.8723, 0.9318], ["La", 0.609, 0.888, 0.7804], ["La", 0.7537, 0.7901, 0.7171], ["O", 0.23, 0.0775, 0.7405], ["O", 0.0425, 0.2515, 0.7687], ["La", 0.3338, 0.1028, 0.7868], ["O", 0.1734, 0.5225, 0.6678], ["O", 0.2273, 0.4766, 0.9046], ["O", 0.5655, 0.8344, 0.7266], ["O", 0.081, 0.5648, 0.8066], ["O", 0.974, 0.4616, 0.6196], ["La", 0.1746, 0.1975, 0.7035], ["O", 0.3217, 0.444, 0.7234], ["O", 0.7878, 0.1015, 0.8118], ["O", 0.1147, 0.0841, 0.8048], ["O", 0.1308, 0.3037, 0.9629], ["Ga", 0.6035, 0.339, 0.8804], ["O", 0.7693, 0.9994, 0.8924], ["O", 0.9093, 0.4612, 0.7609], ["O", 0.3984, 0.7885, 0.9057], ["O", 0.6918, 0.3551, 0.9599], ["La", 0.4855, 0.1543, 0.936], ["La", 0.6042, 0.9073, 0.645], ["O", 0.1498, 0.8564, 0.7851], ["La", 0.9499, 0.5235, 0.855], ["O", 0.7621, 0.8086, 0.7701], ["La", 0.0394, 0.2392, 0.8218], ["La", 0.9801, 0.2419, 0.9054], ["O", 0.1487, 0.1846, 0.9111], ["O", 0.1629, 0.6461, 0.729], ["O", 0.9989, 0.6687, 0.681], ["La", 0.9327, 0.6511, 0.7866], ["La", 0.8029, 0.8044, 0.8721], ["O", 0.7577, 0.5135, 0.8807], ["La", 0.6954, 0.0799, 0.8554], ["Ga", 0.858, 0.3626, 0.9489], ["O", 0.3733, 0.9059, 0.685], ["La", 0.9891, 0.9686, 0.6418], ["O", 0.936, 0.4227, 0.9144], ["La", 0.9304, 0.2799, 0.6565], ["La", 0.5063, 0.3777, 0.7258], ["O", 0.3732, 0.6869, 0.7832], ["La", 0.1119, 0.6703, 0.6424], ["La", 0.3958, 0.6201, 0.8714], ["O", 0.7038, 0.8149, 0.6171], ["O", 0.4843, 0.8765, 0.8441], ["La", 0.3169, 0.4744, 0.6414], ["O", 0.9977, 0.5178, 0.9658], ["O", 0.7715, 0.4623, 0.8146], ["O", 0.5086, 0.6653, 0.6679], ["O", 0.1798, 0.9071, 0.619], ["O", 0.7321, 0.819, 0.9626], ["O", 0.9133, 0.7921, 0.9118], ["La", 0.3273, 0.3984, 0.9385], ["O", 0.9554, 0.3167, 0.7106], ["O", 0.5892, 0.1651, 0.8886], ["La", 0.1785, 0.6374, 0.932], ["O", 0.6981, 0.1068, 0.6738], ["O", 0.5177, 0.3333, 0.7778], ["O", 0.8321, 0.1873, 0.9575], ["O", 0.1602, 0.8297, 0.9593], ["La", 0.712, 0.591, 0.9303], ["La", 0.276, 0.2063, 0.8712], ["O", 0.8226, 0.1152, 0.6202], ["O", 0.1529, 0.9912, 0.6758], ["O", 0.3447, 0.6426, 0.9603], ["O", 0.6556, 0.2876, 0.7299], ["O", 0.5989, 0.6824, 0.9051], ["O", 0.944, 0.0435, 0.7245], ["O", 0.5382, 0.5062, 0.9634], ["O", 0.262, 0.0007, 0.8391], ["O", 0.4844, 0.3475, 0.9074], ["O", 0.8112, 0.8471, 0.6701], ["Ga", 0.0775, 0.9494, 0.8328], ["O", 0.7415, 0.1017, 0.7522], ["La", 0.3549, 0.6524, 0.704], ["La", 0.5631, 0.4765, 0.8198], ["La", 0.8883, 0.4962, 0.7149], ["O", 0.4955, 0.0157, 0.6199], ["O", 0.0226, 0.0492, 0.8563], ["O", 0.9471, 0.7639, 0.8342], ["La", 0.3389, 0.9129, 0.8765], ["La", 0.6927, 0.6187, 0.6515], ["La", 0.3678, 0.0691, 0.6545], ["O", 0.156, 0.2881, 0.616], ["O", 0.4044, 0.2549, 0.6844], ["O", 0.3164, 0.1675, 0.9617]]}, "structure_after_r2scan": {"lattice_angstrom": [[9.567, 5.524, 0.0], [-9.567, 5.524, 0.0], [0.0, 0.0, 48.34]], "sites_fractional": [["Ga", 0.9983, 0.4957, 0.5824], ["Ga", 0.1692, 0.8517, 0.5818], ["Ga", 0.9961, 0.9957, 0.5699], ["Ga", 0.1722, 0.3262, 0.5808], ["Ga", 0.3325, 0.6719, 0.5822], ["Ga", 0.3227, 0.1654, 0.5783], ["Ga", 0.5021, 0.5036, 0.5833], ["Ga", 0.6675, 0.8291, 0.5807], ["Ga", 0.4982, 0.0045, 0.5824], ["Ga", 0.6666, 0.3323, 0.5744], ["Ga", 0.8354, 0.6677, 0.5826], ["Ga", 0.8384, 0.1655, 0.5838], ["N", 0.1626, 0.6738, 0.5693], ["N", 0.337, 0.0075, 0.5662], ["N", 0.1626, 0.1614, 0.5633], ["N", 0.3348, 0.5025, 0.5682], ["N", 0.502, 0.8381, 0.5682], ["N", 0.4962, 0.3313, 0.5685], ["N", 0.6683, 0.6632, 0.5671], ["N", 0.8307, 0.9999, 0.5661], ["N", 0.6717, 0.1671, 0.5681], ["N", 0.8332, 0.4996, 0.5673], ["N", 0.9978, 0.8301, 0.5655], ["N", 0.0048, 0.3314, 0.5685], ["Ga", 0.1663, 0.6676, 0.5283], ["Ga", 0.3339, 0.0, 0.5265], ["Ga", 0.1678, 0.1683, 0.524], ["Ga", 0.3339, 0.5013, 0.5279], ["Ga", 0.4996, 0.8334, 0.5278], ["Ga", 0.4987, 0.3342, 0.5265], ["Ga", 0.667, 0.666, 0.5274], ["Ga", 0.8299, 0.0001, 0.5259], ["Ga", 0.6673, 0.1646, 0.527], ["Ga", 0.8355, 0.502, 0.5267], ["Ga", 0.9998, 0.8299, 0.5256], ["Ga", 0.0006, 0.333, 0.528], ["N", 0.0, 0.5, 0.5135], ["N", 0.1667, 0.8333, 0.5135], ["N", 0.0, 0.0, 0.5135], ["N", 0.1667, 0.3333, 0.5135], ["N", 0.3333, 0.6667, 0.5135], ["N", 0.3333, 0.1667, 0.5135], ["N", 0.5, 0.5, 0.5135], ["N", 0.6667, 0.8333, 0.5135], ["N", 0.5, 0.0, 0.5135], ["N", 0.6667, 0.3333, 0.5135], ["N", 0.8333, 0.6667, 0.5135], ["N", 0.8333, 0.1667, 0.5135], ["Ga", 0.0, 0.5, 0.473], ["Ga", 0.1667, 0.8333, 0.473], ["Ga", 0.0, 0.0, 0.473], ["Ga", 0.1667, 0.3333, 0.473], ["Ga", 0.3333, 0.6667, 0.473], ["Ga", 0.3333, 0.1667, 0.473], ["Ga", 0.5, 0.5, 0.473], ["Ga", 0.6667, 0.8333, 0.473], ["Ga", 0.5, 0.0, 0.473], ["Ga", 0.6667, 0.3333, 0.473], ["Ga", 0.8333, 0.6667, 0.473], ["Ga", 0.8333, 0.1667, 0.473], ["N", 0.1667, 0.6667, 0.4597], ["N", 0.3333, 1.0, 0.4597], ["N", 0.1667, 0.1667, 0.4597], ["N", 0.3333, 0.5, 0.4597], ["N", 0.5, 0.8333, 0.4597], ["N", 0.5, 0.3333, 0.4597], ["N", 0.6667, 0.6667, 0.4597], ["N", 0.8333, 1.0, 0.4597], ["N", 0.6667, 0.1667, 0.4597], ["N", 0.8333, 0.5, 0.4597], ["N", 0.0, 0.8333, 0.4597], ["N", 1.0, 0.3333, 0.4597], ["Ga", 0.1667, 0.6667, 0.4192], ["Ga", 0.3333, 1.0, 0.4192], ["Ga", 0.1667, 0.1667, 0.4192], ["Ga", 0.3333, 0.5, 0.4192], ["Ga", 0.5, 0.8333, 0.4192], ["Ga", 0.5, 0.3333, 0.4192], ["Ga", 0.6667, 0.6667, 0.4192], ["Ga", 0.8333, 1.0, 0.4192], ["Ga", 0.6667, 0.1667, 0.4192], ["Ga", 0.8333, 0.5, 0.4192], ["Ga", 0.0, 0.8333, 0.4192], ["Ga", 1.0, 0.3333, 0.4192], ["N", 0.0, 0.5, 0.406], ["N", 0.1667, 0.8333, 0.406], ["N", 0.0, 0.0, 0.406], ["N", 0.1667, 0.3333, 0.406], ["N", 0.3333, 0.6667, 0.406], ["N", 0.3333, 0.1667, 0.406], ["N", 0.5, 0.5, 0.406], ["N", 0.6667, 0.8333, 0.406], ["N", 0.5, 0.0, 0.406], ["N", 0.6667, 0.3333, 0.406], ["N", 0.8333, 0.6667, 0.406], ["N", 0.8333, 0.1667, 0.406], ["Ga", 0.0, 0.5, 0.3655], ["Ga", 0.1667, 0.8333, 0.3655], ["Ga", 0.0, 0.0, 0.3655], ["Ga", 0.1667, 0.3333, 0.3655], ["Ga", 0.3333, 0.6667, 0.3655], ["Ga", 0.3333, 0.1667, 0.3655], ["Ga", 0.5, 0.5, 0.3655], ["Ga", 0.6667, 0.8333, 0.3655], ["Ga", 0.5, 0.0, 0.3655], ["Ga", 0.6667, 0.3333, 0.3655], ["Ga", 0.8333, 0.6667, 0.3655], ["Ga", 0.8333, 0.1667, 0.3655], ["N", 0.1667, 0.6667, 0.3523], ["N", 0.3333, 1.0, 0.3523], ["N", 0.1667, 0.1667, 0.3523], ["N", 0.3333, 0.5, 0.3523], ["N", 0.5, 0.8333, 0.3523], ["N", 0.5, 0.3333, 0.3523], ["N", 0.6667, 0.6667, 0.3523], ["N", 0.8333, 1.0, 0.3523], ["N", 0.6667, 0.1667, 0.3523], ["N", 0.8333, 0.5, 0.3523], ["N", 0.0, 0.8333, 0.3523], ["N", 1.0, 0.3333, 0.3523], ["H", 0.3333, 1.0, 0.3312], ["H", 0.1667, 0.1667, 0.3312], ["H", 0.3333, 0.5, 0.3312], ["H", 0.5, 0.8333, 0.3312], ["H", 0.6667, 0.6667, 0.3312], ["H", 0.6667, 0.1667, 0.3312], ["H", 0.8333, 0.5, 0.3312], ["H", 0.0, 0.8333, 0.3312], ["H", 1.0, 0.3333, 0.3312], ["Ga", 0.0055, 0.5051, 0.0024], ["Ga", 0.168, 0.8353, 0.9964], ["Ga", 0.9984, 0.0051, 0.0082], ["Ga", 0.1578, 0.3274, 0.0005], ["Ga", 0.3323, 0.663, 0.9975], ["Ga", 0.3303, 0.167, 0.0001], ["Ga", 0.5001, 0.4991, 0.9994], ["Ga", 0.6699, 0.8313, 0.9973], ["Ga", 0.4999, 0.0006, 0.9979], ["Ga", 0.6663, 0.3362, 0.9995], ["Ga", 0.8323, 0.6668, 0.0076], ["Ga", 0.8343, 0.1741, 0.9959], ["N", 0.1717, 0.674, 0.0131], ["N", 0.332, 0.9993, 0.0123], ["N", 0.1671, 0.1664, 0.0156], ["N", 0.3307, 0.496, 0.0128], ["N", 0.5022, 0.8321, 0.0112], ["N", 0.5, 0.3328, 0.0133], ["N", 0.6658, 0.6672, 0.0142], ["N", 0.8305, 0.0053, 0.0123], ["N", 0.6671, 0.1689, 0.0122], ["N", 0.8331, 0.501, 0.0144], ["N", 0.0003, 0.836, 0.0135], ["N", 0.9952, 0.3331, 0.0141], ["Ga", 0.1689, 0.6687, 0.0531], ["Ga", 0.3337, 0.9997, 0.0526], ["Ga", 0.1694, 0.1691, 0.0552], ["Ga", 0.3328, 0.5, 0.0529], ["Ga", 0.4994, 0.833, 0.0521], ["Ga", 0.5002, 0.3333, 0.0533], ["Ga", 0.6641, 0.6667, 0.0544], ["Ga", 0.8297, 0.0013, 0.0536], ["Ga", 0.6666, 0.1665, 0.0525], ["Ga", 0.8328, 0.4976, 0.0547], ["Ga", 0.0025, 0.8337, 0.0549], ["Ga", 0.9987, 0.3321, 0.0536], ["N", 0.0, 0.5, 0.067], ["N", 0.1667, 0.8333, 0.067], ["N", 0.0, 0.0, 0.067], ["N", 0.1667, 0.3333, 0.067], ["N", 0.3333, 0.6667, 0.067], ["N", 0.3333, 0.1667, 0.067], ["N", 0.5, 0.5, 0.067], ["N", 0.6667, 0.8333, 0.067], ["N", 0.5, 0.0, 0.067], ["N", 0.6667, 0.3333, 0.067], ["N", 0.8333, 0.6667, 0.067], ["N", 0.8333, 0.1667, 0.067], ["Ga", 0.0, 0.5, 0.1075], ["Ga", 0.1667, 0.8333, 0.1075], ["Ga", 0.0, 0.0, 0.1075], ["Ga", 0.1667, 0.3333, 0.1075], ["Ga", 0.3333, 0.6667, 0.1075], ["Ga", 0.3333, 0.1667, 0.1075], ["Ga", 0.5, 0.5, 0.1075], ["Ga", 0.6667, 0.8333, 0.1075], ["Ga", 0.5, 0.0, 0.1075], ["Ga", 0.6667, 0.3333, 0.1075], ["Ga", 0.8333, 0.6667, 0.1075], ["Ga", 0.8333, 0.1667, 0.1075], ["N", 0.1667, 0.6667, 0.1207], ["N", 0.3333, 1.0, 0.1207], ["N", 0.1667, 0.1667, 0.1207], ["N", 0.3333, 0.5, 0.1207], ["N", 0.5, 0.8333, 0.1207], ["N", 0.5, 0.3333, 0.1207], ["N", 0.6667, 0.6667, 0.1207], ["N", 0.8333, 1.0, 0.1207], ["N", 0.6667, 0.1667, 0.1207], ["N", 0.8333, 0.5, 0.1207], ["N", 0.0, 0.8333, 0.1207], ["N", 1.0, 0.3333, 0.1207], ["Ga", 0.1667, 0.6667, 0.1612], ["Ga", 0.3333, 1.0, 0.1612], ["Ga", 0.1667, 0.1667, 0.1612], ["Ga", 0.3333, 0.5, 0.1612], ["Ga", 0.5, 0.8333, 0.1612], ["Ga", 0.5, 0.3333, 0.1612], ["Ga", 0.6667, 0.6667, 0.1612], ["Ga", 0.8333, 1.0, 0.1612], ["Ga", 0.6667, 0.1667, 0.1612], ["Ga", 0.8333, 0.5, 0.1612], ["Ga", 0.0, 0.8333, 0.1612], ["Ga", 1.0, 0.3333, 0.1612], ["N", 0.0, 0.5, 0.1744], ["N", 0.1667, 0.8333, 0.1744], ["N", 0.0, 0.0, 0.1744], ["N", 0.1667, 0.3333, 0.1744], ["N", 0.3333, 0.6667, 0.1744], ["N", 0.3333, 0.1667, 0.1744], ["N", 0.5, 0.5, 0.1744], ["N", 0.6667, 0.8333, 0.1744], ["N", 0.5, 0.0, 0.1744], ["N", 0.6667, 0.3333, 0.1744], ["N", 0.8333, 0.6667, 0.1744], ["N", 0.8333, 0.1667, 0.1744], ["Ga", 0.0, 0.5, 0.2149], ["Ga", 0.1667, 0.8333, 0.2149], ["Ga", 0.0, 0.0, 0.2149], ["Ga", 0.1667, 0.3333, 0.2149], ["Ga", 0.3333, 0.6667, 0.2149], ["Ga", 0.3333, 0.1667, 0.2149], ["Ga", 0.5, 0.5, 0.2149], ["Ga", 0.6667, 0.8333, 0.2149], ["Ga", 0.5, 0.0, 0.2149], ["Ga", 0.6667, 0.3333, 0.2149], ["Ga", 0.8333, 0.6667, 0.2149], ["Ga", 0.8333, 0.1667, 0.2149], ["N", 0.1667, 0.6667, 0.2281], ["N", 0.3333, 1.0, 0.2281], ["N", 0.1667, 0.1667, 0.2281], ["N", 0.3333, 0.5, 0.2281], ["N", 0.5, 0.8333, 0.2281], ["N", 0.5, 0.3333, 0.2281], ["N", 0.6667, 0.6667, 0.2281], ["N", 0.8333, 1.0, 0.2281], ["N", 0.6667, 0.1667, 0.2281], ["N", 0.8333, 0.5, 0.2281], ["N", 0.0, 0.8333, 0.2281], ["N", 1.0, 0.3333, 0.2281], ["H", 0.3333, 1.0, 0.2493], ["H", 0.1667, 0.1667, 0.2493], ["H", 0.3333, 0.5, 0.2493], ["H", 0.5, 0.8333, 0.2493], ["H", 0.6667, 0.6667, 0.2493], ["H", 0.6667, 0.1667, 0.2493], ["H", 0.8333, 0.5, 0.2493], ["H", 0.0, 0.8333, 0.2493], ["H", 1.0, 0.3333, 0.2493], ["La", 0.5779, 0.094, 0.7123], ["La", 0.1348, 0.5437, 0.7643], ["O", 0.9029, 0.3234, 0.8541], ["O", 0.2624, 0.0537, 0.9085], ["O", 0.4884, 0.3211, 0.847], ["O", 0.8745, 0.685, 0.619], ["La", 0.6853, 0.3093, 0.7781], ["O", 0.1571, 0.7064, 0.8643], ["O", 0.6806, 0.5923, 0.7023], ["O", 0.5847, 0.6973, 0.8434], ["Ga", 0.8969, 0.2248, 0.7379], ["O", 0.5194, 0.504, 0.6205], ["O", 0.3257, 0.6755, 0.6193], ["La", 0.2623, 0.815, 0.8131], ["O", 0.5009, 0.0088, 0.9603], ["La", 0.082, 0.0081, 0.9366], ["O", 0.4796, 0.0648, 0.7886], ["O", 0.0676, 0.2405, 0.6614], ["O", 0.93, 0.7915, 0.7359], ["La", 0.1392, 0.8832, 0.712], ["La", 0.9812, 0.0077, 0.7641], ["O", 0.2807, 0.4175, 0.8421], ["La", 0.6018, 0.9082, 0.9299], ["La", 0.5935, 0.9178, 0.7797], ["La", 0.7373, 0.8243, 0.7158], ["O", 0.2111, 0.1066, 0.7392], ["O", 0.0206, 0.2905, 0.7678], ["La", 0.3173, 0.1337, 0.7862], ["O", 0.166, 0.5515, 0.6676], ["O", 0.2095, 0.4964, 0.9041], ["O", 0.5501, 0.8697, 0.7246], ["O", 0.0599, 0.6008, 0.8068], ["O", 0.9747, 0.4714, 0.6195], ["La", 0.1602, 0.2311, 0.7033], ["O", 0.3013, 0.4694, 0.7215], ["O", 0.7764, 0.0994, 0.8122], ["O", 0.103, 0.1197, 0.8034], ["O", 0.1166, 0.2732, 0.9652], ["Ga", 0.587, 0.366, 0.8798], ["O", 0.7474, 0.0317, 0.8887], ["O", 0.89, 0.5024, 0.7602], ["O", 0.3836, 0.8169, 0.9073], ["O", 0.6857, 0.363, 0.961], ["La", 0.4774, 0.1812, 0.9352], ["La", 0.5908, 0.9171, 0.6459], ["O", 0.1303, 0.8909, 0.7851], ["La", 0.9262, 0.5533, 0.8529], ["O", 0.7461, 0.8375, 0.7682], ["La", 0.0161, 0.2652, 0.8195], ["La", 0.9643, 0.2631, 0.8981], ["O", 0.1297, 0.2074, 0.9104], ["O", 0.1442, 0.68, 0.7271], ["O", 0.9788, 0.6942, 0.6777], ["La", 0.9062, 0.6904, 0.786], ["La", 0.7877, 0.8416, 0.8698], ["O", 0.7401, 0.5413, 0.881], ["La", 0.6631, 0.106, 0.8515], ["Ga", 0.8463, 0.3648, 0.9484], ["O", 0.3546, 0.9377, 0.6836], ["La", 0.9853, 0.0232, 0.6402], ["O", 0.9116, 0.4294, 0.9137], ["La", 0.9087, 0.3083, 0.6582], ["La", 0.4898, 0.413, 0.7241], ["O", 0.3514, 0.7221, 0.7823], ["La", 0.1029, 0.6924, 0.6417], ["La", 0.3842, 0.6519, 0.8709], ["O", 0.6985, 0.8304, 0.6172], ["O", 0.4562, 0.8922, 0.8454], ["La", 0.3094, 0.4811, 0.6443], ["O", 0.9956, 0.5112, 0.9655], ["O", 0.749, 0.4977, 0.8129], ["O", 0.4958, 0.6841, 0.6684], ["O", 0.1772, 0.9325, 0.6162], ["O", 0.7103, 0.8272, 0.961], ["O", 0.8938, 0.8302, 0.9112], ["La", 0.3035, 0.4132, 0.9386], ["O", 0.9176, 0.3401, 0.709], ["O", 0.5699, 0.1919, 0.8883], ["La", 0.1602, 0.6526, 0.9304], ["O", 0.676, 0.1307, 0.6709], ["O", 0.4952, 0.3657, 0.7755], ["O", 0.8195, 0.1888, 0.9576], ["O", 0.1316, 0.8323, 0.9597], ["La", 0.6942, 0.6217, 0.9279], ["La", 0.2649, 0.2362, 0.8705], ["O", 0.8453, 0.1362, 0.6206], ["O", 0.1401, 0.029, 0.6738], ["O", 0.3145, 0.6355, 0.9603], ["O", 0.6338, 0.3179, 0.7289], ["O", 0.583, 0.7135, 0.9035], ["O", 0.9256, 0.0825, 0.7234], ["O", 0.5211, 0.5096, 0.9624], ["O", 0.2439, 0.0311, 0.8396], ["O", 0.4672, 0.3749, 0.9067], ["O", 0.8013, 0.8929, 0.6688], ["Ga", 0.0634, 0.9873, 0.8319], ["O", 0.72, 0.1349, 0.7525], ["La", 0.3353, 0.6808, 0.7036], ["La", 0.5293, 0.5024, 0.8192], ["La", 0.8693, 0.5363, 0.7142], ["O", 0.4912, 0.0308, 0.6192], ["O", 0.0125, 0.0917, 0.8555], ["O", 0.9295, 0.8035, 0.8334], ["La", 0.3128, 0.9331, 0.8776], ["La", 0.7, 0.6549, 0.6512], ["La", 0.3564, 0.1017, 0.653], ["O", 0.222, 0.2699, 0.6128], ["O", 0.3887, 0.2921, 0.682], ["O", 0.3082, 0.1728, 0.9629]]}, "definitions": "The barrier for holes is the channel's valence edge less the insulator's, and that for electrons is the insulator's conduction edge less the channel's. By our own rule, the glass's valence edge passes over one filled level for every 20 anions, which in oxides usually puts it 0.2 to 0.7 eV under the highest, and with nitrogen can put it further. Its conduction edge passes over up to as many empty levels that are spread over fewer than ten atoms.", "run_times": ["r²SCAN and HSE06 on the channel's crystal (4 atoms): 11 s on 16 vCPUs (Intel Xeon).", "melt, quench and vibrations of the glass with PET-MAD, 6 runs (95 atoms): 1,772 to 2,278 s each on 4 vCPUs (AMD EPYC, Intel Xeon).", "r²SCAN relaxation of the glass in the DFT code, 6 runs (95 atoms): 140 to 1,035 s each on 16 vCPUs (AMD EPYC).", "levels of the glass in the DFT code, once with HSE06 and twice with dielectric-dependent PBE0, 6 runs (95 atoms): 300 to 562 s each on 16 vCPUs (AMD EPYC, Intel Xeon).", "melt and quench of the insulator on the channel with PET-MAD, 10 runs (277 atoms): 1,305 to 1,828 s each on 16 vCPUs (AMD EPYC).", "r²SCAN relaxation of the stack in the DFT code, 10 runs (367 atoms): 391 to 1,354 s each on 16 vCPUs (AMD EPYC, Intel Xeon)."]}